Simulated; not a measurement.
{"formula": "Ag4SiO4", "space_group": "P4_2/n", "property": "large polarons", "method": {"name": "r²SCAN, by Fröhlich's model and Feynman's solution of it, from the band masses, the Born charges and the vibrations at Γ", "program": "dft", "known_error": "In our tests on six simple semiconductors and halides, the electrons' coupling lay within 20% of the value that follows from measurements in five (listed by Devreese, arXiv:cond-mat/0004497) and was half of it in CuCl (whose measured phonon we took from memory), and holes, edges of d or f bands and compounds of Pb, Bi or Po weren't tested."}, "notes": ["Masses are in electron masses, at the polar phonons' energy from each band edge, and α is the Fröhlich coupling. The model leaves out short-range forces, which can trap a carrier whatever its α.", "The remaining notes are on the crystal's structure and ground state.", "r²SCAN puts Cu's and Ag's filled d levels too high, so such a compound's gap is typically 0.8 to 1.5 eV too narrow, and can close."], "caution": "Some of these results are doubtful; see the notes after them.", "structure": {"origin_choice": 2, "cell": {"a": 7.415, "c": 4.758}, "sites": [["Ag", "8g", 0.0733, 0.6389, 0.208], ["Si", "2a", 0.25, 0.25, 0.25], ["O", "8g", 0.0794, 0.1871, 0.0549]], "relaxed_in": "r²SCAN", "starting_structure": "a measured one from the Crystallography Open Database"}, "values": {"electron_frohlich_coupling": 1.52, "electron_polaron_binding_meV": 54, "electron_polaron_mass_m_e": 1.1, "hole_frohlich_coupling": 1.87, "hole_polaron_binding_meV": 67, "hole_polaron_mass_m_e": 1.8, "mean_longitudinal_polar_phonon_meV": 35}, "ground_state": {"method": "r²SCAN", "program": "dft", "energy_above_hull_meV_per_atom": 0, "magnetic_order": "none"}, "notes_on_the_results": {"notes": ["ε∞ is 5.32 and ε₀ is 8.92, and 1/ε∞ − 1/ε₀, as a mean over directions, is 0.0759. The longitudinal polar modes that screen most lie between 10 and 114 meV. One mean stands for them only roughly.", "Electrons, at Γ: the conductivity mass is 0.83, and α uses ⟨√m⟩² = 0.84. Summed over the polar modes, α is 1.52, and with a mean phonon of 35 meV the length √(ħ/2mω) is 11.4 Å. The polaron is bound by 54.1 meV, and its mass is 1.1.", "Holes, at Z: the conductivity mass is 1.3, and α uses ⟨√m⟩² = 1.3, over 2 bands. Summed over the polar modes, α is 1.87, and with a mean phonon of 35 meV the length √(ħ/2mω) is 9.3 Å. The polaron is bound by 66.9 meV, and its mass is 1.8. The bands' mixing, which is left out, would make the polaron heavier.", "With so narrow a calculated gap, ε∞ and a light band's mass can be far off, and the polarons' values with them."]}, "run_times": {"this_property": ["r²SCAN DFPT Γ-point phonons, permittivity and Born charges with their ground state (18 atoms, 90 k-points, further k-points of its own for the field's response): 4.6 min on 4 vCPUs (Intel Xeon 6975P-C).", "r²SCAN single point with band energies, 2 runs (18 atoms, 90 k-points, bands at 49 k-points): 9 to 10 s each on 16 vCPUs (AMD EPYC).", "Together these used 23 vCPU-minutes."]}}